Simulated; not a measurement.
{"formula": "C14H14N2Na2O5", "space_group": "Pc", "property": "band gap", "method": {"name": "HSE06, without phonons or spin–orbit coupling, but for the values that name the coupling", "program": "dft", "known_error": "In our tests on 150 semiconductors to which it gave 1 to 4 eV, HSE06 missed the measured gap by 0.3 eV on average, and was up to about 1 eV too narrow in ionic ones."}, "notes": ["Coordinates of k are in the reciprocal axes of the conventional cell."], "values": {"band_gap_eV": 3.68, "gap_type": "direct", "valence_top_at": "zone-boundary point k = (0, 0.5, 0)", "conduction_bottom_at": "zone-boundary point k = (0, 0.5, 0)", "least_direct_gap_eV": 3.68, "band_gap_with_spin_orbit_eV": 3.68}, "structure": {"cell": {"a": 15.301, "b": 5.631, "c": 7.904, "beta": 103.16}, "sites": [["Na", "2a", 0.0008, 0.0977, 0.0073], ["Na", "2a", 0.1184, 0.3603, 0.4078], ["C", "2a", 0.2016, 0.159, 0.07], ["C", "2a", 0.2957, 0.1897, 0.1714], ["C", "2a", 0.3231, 0.3896, 0.279], ["C", "2a", 0.3605, 0.0234, 0.1507], ["C", "2a", 0.4143, 0.4134, 0.3618], ["C", "2a", 0.45, 0.048, 0.2334], ["C", "2a", 0.4766, 0.2458, 0.3392], ["C", "2a", 0.638, 0.2739, 0.0721], ["C", "2a", 0.6693, 0.4727, 0.1733], ["C", "2a", 0.6976, 0.1054, 0.0389], ["C", "2a", 0.7608, 0.5007, 0.2361], ["C", "2a", 0.7903, 0.1272, 0.107], ["C", "2a", 0.8228, 0.3321, 0.2055], ["C", "2a", 0.9204, 0.375, 0.2774], ["O", "2a", 0.0751, 0.2246, 0.6785], ["O", "2a", 0.1405, 0.2968, 0.0983], ["O", "2a", 0.1855, 0.0008, 0.9532], ["O", "2a", 0.9462, 0.4172, 0.8279], ["O", "2a", 0.9747, 0.2033, 0.2838], ["N", "2a", 0.264, 0.4405, 0.8089], ["N", "2a", 0.8464, 0.0467, 0.5665], ["H", "2a", 0.0296, 0.3059, 0.7267], ["H", "2a", 0.1121, 0.134, 0.7762], ["H", "2a", 0.2049, 0.4329, 0.7203], ["H", "2a", 0.2914, 0.281, 0.8487], ["H", "2a", 0.3386, 0.126, 0.5652], ["H", "2a", 0.4343, 0.433, 0.9447], ["H", "2a", 0.4986, 0.0832, 0.7136], ["H", "2a", 0.5466, 0.271, 0.4033], ["H", "2a", 0.5666, 0.2481, 0.0208], ["H", "2a", 0.623, 0.3968, 0.703], ["H", "2a", 0.6735, 0.0495, 0.4601], ["H", "2a", 0.7868, 0.3449, 0.8128], ["H", "2a", 0.8118, 0.1904, 0.5102], ["H", "2a", 0.8957, 0.0966, 0.6691]], "relaxed_in": "r²SCAN+rVV10", "starting_structure": "a measured one from the Crystallography Open Database"}, "ground_state": {"method": "r²SCAN+rVV10", "program": "dft", "energy_above_hull_meV_per_atom": 117, "band_gap_eV": 2.93, "magnetic_order": "none"}, "notes_on_the_results": {"notes": ["Spin–orbit coupling doesn't change the gap in r²SCAN on this structure, and so is taken not to change HSE06's.", "The remaining notes are on the crystal's structure and ground state.", "Its volume ends 5% smaller than in the measured structure from which it began. The calculation leaves out thermal and zero-point expansion."]}, "run_times": {"this_property": ["HSE06 single point with band energies (74 atoms, 18 k-points, bands at 6 k-points): 60 s on 32 vCPUs (AMD EPYC).", "r²SCAN single point, 2 runs (74 atoms): 11 s (18 k-points) and 29 s (60 k-points) on 16 vCPUs (AMD EPYC).", "r²SCAN single point with band energies, 3 runs (74 atoms, 18 k-points): from 25 s (bands at 17 k-points) to 45 s (bands at 57 k-points) on 16 vCPUs (AMD EPYC), summing to 1.7 min.", "r²SCAN+SOC single point with band energies (74 atoms, 18 k-points, with a search for the band edges over many further k-points): 3.8 min on 16 vCPUs (Intel Xeon).", "Together these used 2.2 vCPU-hours.", "Of these, the runs added for a study of the band edges with spin–orbit coupling (methods run: r²SCAN, r²SCAN+SOC) used 98 vCPU-minutes.", "A calculation may also rest on runs that weren't added for it."]}}